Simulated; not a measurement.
{"material": "amorphous Zn₆₂Hf₂₈Al₁₀ oxide", "family": "amorphous oxide semiconductors", "design": {"base": "Zn", "second": "Al", "second_percent": 10, "third": "Hf", "third_percent": 28, "fourth": null, "fourth_percent": 0}, "nominal_atomic_percent": {"Al": 4.29, "Hf": 12.02, "O": 57.08, "Zn": 26.61}, "method": "One cell of this glass, which learned potentials quenched from the melt and DFT then relaxed. One cell's values scatter about the glass's. Springs kept the hot anions from pairing. So fast a quench leaves more disorder than a real glass has, and the composition may really crystallise or unmix. VASP then calculated the cells in r²SCAN+rVV10 at one k-point, without spin. A cell counts as relaxed if no force is over 0.15 eV/Å. A learned potential proposes how the ions follow a strain or a field, and directions in which it slides are pinned. That can leave one cell's modulus a fifth too high. The moduli are Voigt's averages, an upper bound. Neighbours are counted within 1.32 times the cation's usual distance to its three nearest anions, and their means are over the cations. The mean bond length averages each kind of bond's median. The formation energy is from the elements' crystals and molecules, whose runs had their own cutoff and k-meshes, with no correction. The electrons' responses are plain r²SCAN's. The spectrum is of independent electrons on a finer mesh, with the empty bands raised by HSE06's shift. Tauc's line is fitted where α is 30,000 to 200,000 per cm, and no gap is given where it ends well below the cells' lowest transitions. The index is at 633 nm, from ε∞ in a finite field, with that spectrum's dispersion.", "check_against_measurements": {"summary": "Against measurements on dense films and bulk glasses of oxides and oxynitrides, this method's mean error, and its root-mean-square error in a change, were: density 1% low and 5% (45 cases); Young's modulus 18% low and 21% (29 cases); index 1% high and 3% (34 cases); dielectric constant κ 3% low and 37% (76 cases); Tauc gap 13% low and 23% (31 cases, and 1 with no value). Over amorphous materials of all sorts, they were 1% high and 2% for 50 bond lengths, and 1% high and 13% for 53 coordination numbers. No formation energy or thermal conductivity was compared.", "properties": {"density": {"bar": "met", "least_change_taken_as_resolved": "12%"}, "Young's modulus": {"bar": "missed, with an error in a change of 21% (23% among films), against a bar of 11% and 64% for predicting no change", "least_change_taken_as_resolved": "26%"}, "refractive index": {"bar": "missed, with an error in a change of 4.1% among films, against a bar of 3.5% and 19% for predicting no change", "least_change_taken_as_resolved": "7%"}, "dielectric constant κ": {"bar": "missed, with an error in a change of 37% (45% among films), against a bar of 15% and 90% for predicting no change", "least_change_taken_as_resolved": "57%"}, "mean bond length": {"bar": "missed, with an error in a change of 2.7% among films, against a bar of 2% and 22% for predicting no change", "least_change_taken_as_resolved": "4%"}, "mean coordination number": {"bar": "missed, with an error in a change of 13% (15% among films), against a bar of 10% and 69% for predicting no change", "least_change_taken_as_resolved": "17%"}}}, "atoms_in_the_cell": {"Al": 4, "Hf": 12, "O": 56, "Zn": 26}, "density_g_per_cm3": 6.397, "youngs_modulus_gpa": 99.973, "mean_coordination": 4.595, "mean_bond_length_angstrom": 1.997, "formation_energy_ev_per_atom": -2.475, "static_dielectric_constant": 12.033, "refractive_index": 1.934, "bulk_modulus_gpa": 95.187, "shear_modulus_gpa": 37.727, "electronic_dielectric_constant": 3.627, "hse06_gap_between_levels_at_gamma_ev": 3.923, "failures": [], "structure_from_the_learned_potential": {"cubic_cell_side_angstrom": 10.814, "positions_angstrom": {"Al": [[7.54, 7.617, 8.76], [2.578, 5.056, 5.746], [0.413, 3.391, 6.489], [10.295, 4.193, 0.769]], "Hf": [[1.371, 4.957, 8.905], [2.403, 7.91, 6.439], [4.862, 4.141, 9.675], [6.937, 0.327, 2.608], [3.917, 8.911, 1.52], [1.836, 0.728, 1.718], [10.254, 9.512, 7.538], [3.526, 2.003, 7.053], [0.864, 0.43, 4.74], [6.551, 1.524, 8.475], [0.632, 6.955, 1.088], [9.181, 6.104, 3.484]], "O": [[0.011, 7.101, 3.138], [0.526, 1.335, 0.243], [5.068, 0.677, 6.967], [4.184, 8.887, 5.94], [7.547, 6.699, 2.47], [5.002, 7.657, 2.748], [4.895, 5.59, 8.362], [2.909, 4.213, 10.087], [1.142, 4.289, 5.187], [8.429, 1.155, 3.788], [8.649, 8.925, 8.383], [9.021, 6.981, 5.244], [3.964, 4.548, 2.648], [5.996, 8.026, 8.0], [0.366, 7.837, 7.187], [4.452, 7.617, 0.089], [9.949, 10.217, 5.655], [5.554, 10.26, 1.306], [0.612, 10.703, 8.551], [5.775, 5.927, 5.211], [1.634, 2.978, 7.748], [10.411, 4.632, 7.422], [7.702, 0.932, 6.95], [9.51, 4.194, 3.786], [6.104, 4.89, 0.219], [2.849, 10.271, 0.278], [3.731, 3.761, 5.974], [1.184, 6.494, 10.054], [3.371, 2.047, 1.372], [5.87, 10.648, 9.32], [6.594, 2.379, 2.226], [7.189, 7.858, 10.505], [5.643, 2.314, 10.302], [2.885, 6.578, 4.934], [3.026, 10.278, 2.914], [2.236, 7.809, 1.894], [1.579, 9.289, 5.198], [10.229, 8.45, 0.686], [5.371, 3.096, 7.879], [5.594, 0.309, 4.058], [8.184, 2.546, 9.324], [2.615, 0.916, 5.648], [2.238, 5.879, 7.301], [8.272, 0.176, 0.748], [10.677, 1.898, 5.824], [0.383, 10.314, 2.858], [10.671, 3.948, 9.904], [3.121, 8.622, 8.288], [0.96, 4.522, 1.694], [1.2, 1.868, 3.297], [8.337, 6.088, 8.382], [8.107, 9.408, 2.955], [6.963, 8.93, 5.33], [9.032, 3.05, 1.144], [9.641, 5.771, 1.141], [3.169, 1.166, 8.925]], "Zn": [[7.158, 3.233, 0.472], [6.919, 9.792, 10.683], [2.745, 4.001, 1.255], [6.649, 8.142, 3.536], [6.468, 10.747, 5.749], [4.355, 0.849, 10.654], [4.416, 7.299, 9.063], [9.397, 1.523, 10.705], [5.917, 6.647, 1.014], [4.435, 6.047, 3.757], [8.835, 8.9, 4.797], [8.913, 1.225, 5.594], [2.282, 10.026, 9.275], [1.308, 8.547, 3.447], [4.827, 2.902, 2.496], [8.596, 7.374, 0.815], [5.779, 7.6, 6.107], [5.317, 4.772, 6.624], [3.879, 10.352, 4.668], [9.635, 9.937, 1.776], [8.437, 2.869, 3.015], [0.642, 3.7, 3.463], [8.962, 4.28, 8.809], [1.246, 1.703, 9.281], [9.707, 6.424, 6.954], [4.851, 9.686, 7.811]]}}, "structure_relaxed_by_dft": {"cubic_cell_side_angstrom": 10.795, "positions_angstrom": {"Al": [[7.507, 7.599, 8.752], [2.588, 5.051, 5.725], [0.418, 3.393, 6.467], [10.278, 4.189, 0.756]], "Hf": [[1.368, 4.944, 8.882], [2.385, 7.893, 6.434], [4.855, 4.116, 9.662], [6.944, 0.34, 2.595], [3.912, 8.9, 1.527], [1.823, 0.712, 1.707], [10.204, 9.514, 7.544], [3.518, 2.0, 7.028], [0.863, 0.426, 4.722], [6.534, 1.504, 8.463], [0.643, 6.935, 1.087], [9.138, 6.087, 3.463]], "O": [[10.785, 7.086, 3.127], [0.518, 1.346, 0.246], [5.062, 0.676, 6.963], [4.175, 8.857, 5.933], [7.502, 6.687, 2.444], [4.975, 7.676, 2.78], [4.848, 5.557, 8.342], [2.897, 4.188, 10.062], [1.151, 4.288, 5.172], [8.469, 1.136, 3.759], [8.591, 8.93, 8.386], [8.996, 6.974, 5.222], [3.958, 4.52, 2.665], [5.966, 7.992, 7.991], [0.353, 7.843, 7.192], [4.431, 7.592, 0.107], [9.94, 10.205, 5.656], [5.541, 10.26, 1.306], [0.589, 10.712, 8.536], [5.793, 5.899, 5.193], [1.65, 2.989, 7.723], [10.395, 4.632, 7.4], [7.703, 0.931, 6.943], [9.503, 4.19, 3.803], [6.095, 4.883, 0.21], [2.823, 10.238, 0.281], [3.736, 3.751, 5.949], [1.187, 6.481, 10.031], [3.367, 2.03, 1.378], [5.84, 10.611, 9.308], [6.595, 2.389, 2.247], [7.165, 7.838, 10.494], [5.651, 2.296, 10.286], [2.889, 6.575, 4.918], [3.012, 10.26, 2.92], [2.235, 7.789, 1.896], [1.567, 9.272, 5.198], [10.229, 8.443, 0.664], [5.373, 3.084, 7.867], [5.593, 0.34, 4.049], [8.17, 2.533, 9.296], [2.615, 0.903, 5.637], [2.224, 5.87, 7.275], [8.248, 0.186, 0.745], [10.676, 1.892, 5.818], [0.388, 10.291, 2.846], [10.649, 3.939, 9.873], [3.099, 8.601, 8.273], [0.964, 4.543, 1.676], [1.214, 1.864, 3.29], [8.317, 6.081, 8.365], [8.092, 9.393, 2.945], [6.958, 8.921, 5.328], [9.021, 3.049, 1.143], [9.617, 5.762, 1.142], [3.168, 1.171, 8.907]], "Zn": [[7.147, 3.23, 0.489], [6.907, 9.771, 10.662], [2.754, 3.992, 1.253], [6.639, 8.136, 3.537], [6.461, 10.734, 5.744], [4.354, 0.839, 10.654], [4.384, 7.268, 9.061], [9.378, 1.527, 10.665], [5.921, 6.634, 1.019], [4.434, 6.041, 3.736], [8.834, 8.895, 4.775], [8.905, 1.246, 5.583], [2.263, 10.013, 9.252], [1.308, 8.506, 3.459], [4.798, 2.847, 2.535], [8.596, 7.378, 0.804], [5.775, 7.577, 6.091], [5.338, 4.748, 6.612], [3.891, 10.328, 4.66], [9.627, 9.932, 1.758], [8.426, 2.87, 3.02], [0.663, 3.7, 3.445], [8.931, 4.272, 8.777], [1.252, 1.712, 9.267], [9.691, 6.424, 6.934], [4.839, 9.658, 7.796]]}}, "run_times": ["melt and quench on the learned potential PET-MAD-S 1.6 (with VASP's single points, to correct its pressure), 6 runs (98 to 100 atoms): 2,955 to 4,076 s each on 16 vCPUs (AMD EPYC, Intel Xeon).", "r²SCAN+rVV10 relaxation in VASP, 6 runs (98 to 100 atoms): 549 to 4,928 s each on 16 vCPUs (AMD EPYC, Intel Xeon).", "r²SCAN response to a field in VASP, 4 runs (98 to 100 atoms): 1,036 to 2,517 s each on 16 vCPUs (AMD EPYC, Intel Xeon).", "r²SCAN+rVV10 force constants in VASP, 4 runs (98 to 100 atoms): 996 to 1,761 s each on 16 vCPUs (AMD EPYC).", "r²SCAN+rVV10 elastic constants in VASP, 6 runs (98 to 100 atoms): 1,980 to 3,574 s each on 16 vCPUs (AMD EPYC, Intel Xeon).", "HSE06 levels in VASP, 4 runs (98 to 100 atoms): 208 to 374 s each on 16 vCPUs (AMD EPYC, Intel Xeon).", "r²SCAN optical spectrum in VASP, 4 runs (98 to 100 atoms): 1,420 to 2,679 s each on 16 vCPUs (AMD EPYC)."]}